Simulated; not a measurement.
{"formula": "SmAuSn", "space_group": "P6_3mc", "property": "Bader charges", "method": {"name": "r²SCAN, with Bader's analysis of the density", "program": "our DFT code", "known_error": "In our tests on ten compounds of lanthanides with 4f in the core, our DFT code's charge on the lanthanide was 0.03 to 0.08 e higher than VASP's, and no other element's differed by more."}, "notes": ["A Bader charge is not an oxidation state: in a salt it's usually smaller, and in an alloy it also counts how the atoms share the space.", "Our own script averages the atoms' charges, and gives any maximum of the density on a bond between two like atoms of a non-metal or metalloid to those atoms.", "Electrons between the atoms, as in an electride, count as an atom's unless the density has a maximum there.", "The values leave out spin–orbit coupling.", "The remaining notes are on the crystal's structure and ground state.", "A real form can lie above another if it is made at high pressure or temperature. DFT can also misrank two forms, as r²SCAN puts rutile above anatase, and hcp Co above bcc.", "Sm is calculated as trivalent, with its 4f electrons held in the core, so their moment and levels are left out. Its PAW file is pslibrary's, regenerated with an added f projector that was set by agreement with VASP.", "The ground state's values with spin–orbit coupling are our DFT code's without it, plus the changes that VASP finds in r²SCAN, since our DFT code can't add it with our PAW files that hold 4f electrons in the core."], "structure": {"cell": {"a": 4.712, "c": 7.588}, "sites": [["Sm", "2a", 0, 0, 0], ["Au", "2b", "1/3", "2/3", 0.1769], ["Sn", "2b", "1/3", "2/3", 0.775]], "relaxed_in": "r²SCAN", "starting_structure": "a calculated one from the Materials Project"}, "values": {"mean_charges_e": {"Sm": 1.57, "Au": -1.28, "Sn": -0.28}, "mean_basin_volumes_Å3": {"Sm": 19.4, "Au": 27.6, "Sn": 25.9}}, "ground_state": {"method": "r²SCAN", "program": "our DFT code", "energy_above_hull_meV_per_atom": 34, "magnetic_order_without_4f_moments": "none"}, "notes_on_the_results": {"notes": ["The remaining notes are on the crystal's structure and ground state.", "The crystal lies 34 meV per atom above another structure of this formula, one from the Materials Project in space group F-43m."]}, "run_times": {"this_property": ["Our DFT code, r²SCAN single point with Bader charges (6 atoms, 847 k-points): 25 s on 4 vCPUs (AMD EPYC)."]}}